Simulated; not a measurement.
{"formula": "GaTe", "space_group": "C2/m", "property": "electric field gradients and quadrupole couplings", "method": {"name": "r²SCAN+rVV10", "program": "dft", "known_error": "In our tests on 74 crystals, 83 quadrupole couplings of various elements lay typically 10% from the measured ones, and within 25% four times in five, though small ones can be far off."}, "notes": ["The gradients are for atoms at rest. Vzz is the tensor's principal value of largest size. A coupling is the size of eQVzz/h, for the isotope's tabulated quadrupole moment Q (Stone, IAEA, INDC(NDS)-0833, 2021).", "Spin–orbit coupling is left out, which can move the gradients at and beside Te. In our tests it moved some heavy elements' by next to nothing, and Bi's in Bi₂Se₃ by over half.", "The remaining notes are on the crystal's structure and ground state.", "A crystal with this formula and space group has been made, but this one began from another, predicted structure, and needn't have the same arrangement of atoms."], "caution": "The crystal's structure or ground state is in some doubt; see the notes after the results.", "structure": {"cell": {"a": 10.251, "b": 4.079, "c": 6.315, "beta": 103.07}, "sites": [["Ga", "4i", 0.1083, 0, 0.4527], ["Te", "4i", 0.3303, 0, 0.7817]], "relaxed_in": "r²SCAN+rVV10", "starting_structure": "a calculated one from the Alexandria database"}, "values": {"sites": {"Ga": {"Vzz_1e21_V_per_m2": -8.04, "asymmetry": 0.13, "Vzz_axis": "towards a neighbouring Ga", "isotope": "69Ga", "quadrupole_coupling_size_MHz": 33.2, "highest_NQR_line_MHz": 16.7}, "Te": {"Vzz_1e21_V_per_m2": -9.66, "asymmetry": 0.62}}}, "ground_state": {"method": "r²SCAN+rVV10", "program": "dft", "energy_above_hull_meV_per_atom": 88, "magnetic_order": "none"}, "notes_on_the_results": {"notes": ["By Löwdin's projections, Ga's p orbital along the axis of Vzz holds 0.74 electrons, and the two across it 0.56 each on average. These counts move charge from anions to cations, so they compare only between sites with like neighbours, and to about 0.03 electron. In our tests an imbalance of under 0.2 electron followed the gradient poorly.", "The remaining notes are on the crystal's structure and ground state.", "The crystal lies 88 meV per atom above another structure of this formula, a measured one (COD 2107252) in space group C2/m too but with its atoms arranged differently.", "In r²SCAN+rVV10, a gap as narrow as this crystal's is often half the real one, or less."]}, "run_times": {"this_property": ["r²SCAN+rVV10 single point with electric field gradients (4 atoms, 288 k-points): 12 s on 4 vCPUs (AMD EPYC).", "r²SCAN+rVV10 single point (4 atoms, 288 k-points): 16 s on 4 vCPUs (AMD EPYC).", "Together these used 1.9 vCPU-minutes."]}}